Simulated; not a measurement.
{"formula": "CdGaIO6", "space_group": "P-31c", "property": "elastic stiffness", "method": {"name": "r²SCAN, from the stresses under strains of about 1% with the atoms relaxed, at 0 K", "program": "dft", "known_error": "In our tests of r²SCAN on semiconductors and insulators without moments, the bulk modulus was typically 6% from the measured one (167 crystals), and the shear modulus 4%, mostly too high (57)."}, "notes": ["The constants are the independent ones, in Voigt's notation, with x along a and y in the plane of a and b.", "The first three moduli are a polycrystal's, as Hill's means of Reuss's and Voigt's bounds, and they give the sound speeds and the Debye temperature. The hydrostatic bulk modulus is a single crystal's, in the limit of zero pressure. The minimum conductivity is Cahill's estimate of what vibrations alone would carry in the same solid fully disordered, at high temperature, and isn't the crystal's.", "An elastically stable crystal can still have unstable vibrations.", "The values leave out spin–orbit coupling.", "The remaining notes are on the crystal's structure and ground state.", "The gap of an oxide of Zn, Cd, In or tetravalent Sn in r²SCAN is often half the real one."], "values": {"bulk_modulus_GPa": 129, "shear_modulus_GPa": 54.3, "young_modulus_GPa": 143, "poisson_ratio": 0.32, "elastically_stable": true, "elastic_constants_GPa": {"C11": 269, "C12": 132, "C13": 72.9, "C33": 146, "C44": 40.8, "C15": 8.2}, "density_g_per_cm3": 6.17, "hydrostatic_bulk_modulus_GPa": 120, "bulk_modulus_bounds_GPa": [120, 138], "shear_modulus_bounds_GPa": [51.4, 57.2], "universal_anisotropy_index": 0.72, "bulk_over_shear_modulus": 2.37, "young_moduli_along_x_y_z_GPa": [190, 190, 120], "linear_compressibilities_along_x_y_z_per_TPa": [1.53, 1.53, 5.31], "longitudinal_sound_speed_km_per_s": 5.71, "transverse_sound_speed_km_per_s": 2.96, "mean_sound_speed_km_per_s": 3.32, "debye_temperature_K": 430, "minimum_lattice_thermal_conductivity_W_per_m_K": 1.2}, "structure": {"cell": {"a": 5.098, "c": 9.68}, "sites": [["Cd", "2b", 0, 0, 0], ["Ga", "2c", "1/3", "2/3", 0.25], ["I", "2d", "2/3", "1/3", 0.25], ["O", "12i", 0.0137, 0.3756, 0.6408]], "relaxed_in": "r²SCAN", "starting_structure": "a calculated one from the Alexandria database"}, "ground_state": {"method": "r²SCAN", "program": "dft", "energy_above_hull_meV_per_atom": 0, "magnetic_order": "none"}, "run_times": {"this_property": ["r²SCAN relaxation in a fixed cell for the elastic constants, 5 runs (18 atoms, 108 k-points): from 7 s (5 steps) to 13 s (1 step) on 16 vCPUs, summing to 48 s."]}}